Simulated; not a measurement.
{"formula": "Pt2NiAl", "space_group": "I4/mmm", "property": "relaxed structure and formation energy", "method": {"name": "r²SCAN", "program": "our DFT code", "known_error": "On magnetic metals in our tests, it missed measured formation enthalpies by 0.08 eV per atom and volumes by 2% on average. Its competing phases and elements may have used any of our builds. Put on one zero, their energies agreed within 0.13 meV per atom in nine of ten, but about one magnetic run in fifty ended in another state."}, "notes": ["A learned potential took the relaxation's first steps, and DFT finished it. No distortion of lower symmetry was looked for, except any that an order of spins or orbitals brings, so the crystal may be unstable against one.", "The values with spin–orbit coupling rest on a further run, with no atom moved and the spins started along c. All the others leave it out. In our tests on six compounds, our DFT code and VASP differed by 0.01 eV per atom on average in the coupling's effect on the formation energy.", "The hull is built from a list of measured and predicted phases of these elements, in the same method. Most of those were relaxed by a learned potential and then loosely by DFT, which in a few left the potential's cell as it was.", "In our tests the cohesive energies of 22 transition metals missed by 0.4 eV per atom on average, and a compound carries its elements' errors in proportion.", "The states at the Fermi level are averaged over about 0.1 eV.", "The formation energy is relative to fcc Pt, ferromagnetic fcc Ni and fcc Al.", "r²SCAN can give a metal moments that are too large, or that the real one lacks, and can choose the wrong order."], "caution": "Some of these results are doubtful; see the notes after them.", "structure": {"cell": {"a": 3.937, "c": 7.042}, "sites": [["Pt", "4d", 0, 0.5, 0.25], ["Ni", "2a", 0, 0, 0], ["Al", "2b", 0, 0, 0.5]], "relaxed_in": "r²SCAN", "before_relaxation": {"source": "a calculated one from the Alexandria database", "space_group": "I4/mmm", "cell": {"a": 3.982, "c": 7.039}, "sites": [["Pt", "4d", 0, 0.5, 0.25], ["Ni", "2a", 0, 0, 0], ["Al", "2b", 0, 0, 0.5]]}}, "values": {"formation_energy_eV_per_atom": -0.686, "energy_above_hull_meV_per_atom": 24, "cohesive_energy_eV_per_atom": 5.59, "band_gap_eV": 0.0, "states_at_fermi_level_per_eV_per_atom": 0.59, "unenhanced_sommerfeld_coefficient_mJ_per_K2_per_mol_of_atoms": 1.38, "density_g_per_cm3": 14.48, "volume_Å3_per_atom": 13.64, "magnetic_order": "ferromagnetic", "kind_of_order_is_decided_in_this_method": false, "net_moment_μB_per_formula_unit": 0.97, "formation_energy_with_spin_orbit_eV_per_atom": -0.665, "band_gap_with_spin_orbit_eV": 0.0, "states_at_fermi_level_with_spin_orbit_per_eV_per_atom": 0.62, "dimensions_of_bonding": 3, "is_polar": false, "nearest_neighbours_Å": {"Pt–Al": 2.64, "Pt–Ni": 2.64}, "neighbours": {"Pt": "4 Ni at 2.64 Å, 4 Al at 2.64 Å and 4 Pt at 2.78 Å [cuboctahedron]", "Ni": "8 Pt at 2.64 Å and 4 Al at 2.78 Å [cuboctahedron]", "Al": "8 Pt at 2.64 Å and 4 Ni at 2.78 Å [cuboctahedron]"}, "shortest_distances_of_other_pairs_Å": {"Ni–Ni": 3.94, "Al–Al": 3.94}, "lowest_mixture_of_other_formulas": [{"formula": "Pt2Al", "space_group": "Pmma", "share_of_atoms": 0.6, "formation_energy_eV_per_atom": -0.906, "structure_is_from": "the Materials Project"}, {"formula": "Ni3Pt", "space_group": "Pm-3m", "share_of_atoms": 0.2, "formation_energy_eV_per_atom": -0.09, "structure_is_from": "the Materials Project"}, {"formula": "Ni2PtAl", "space_group": "P4/mmm", "share_of_atoms": 0.2, "formation_energy_eV_per_atom": -0.592, "structure_is_by_analogy": true}], "energy_above_that_mixture_meV_per_atom": -7}, "notes_on_the_results": {"notes": ["The crystal lies 24 meV per atom above another structure of this formula, one from Alexandria in space group P4/mmm. That structure has a formation energy of −0.711 eV per atom and 13.5 Å³ per atom, and is listed with 4 atoms in its primitive cell. On its own mesh of k-points, that structure's gap is zero in r²SCAN.", "The magnetic order is undecided, since an order that lay near or below parallel spins in rougher runs has no final run on this structure.", "A distortion to a lower symmetry strains the crystal by up to 0.4% and shifts atoms by up to 0.02 Å, which is averaged out in the structure that is given."]}, "run_times": {"relaxation_and_ground_state": ["The learned potential PET-OMat, first guess at the structure, which DFT may not use (4 atoms): 10 s on 4 vCPUs (AMD EPYC).", "Our DFT code, r²SCAN single point, 10 runs: from 5 s (4 atoms, 200 k-points, spin-polarised) to 49 s (16 atoms, 200 k-points, spin-polarised, light settings) on 4 vCPUs, summing to 2.5 min.", "Our DFT code, r²SCAN single point, 8 runs (spin-polarised): from 9 s (8 atoms, 500 k-points, light settings) to 34 s (4 atoms, 3,888 k-points) on 16 vCPUs, summing to 2.4 min.", "Our DFT code, r²SCAN relaxation (4 atoms, 800 k-points, spin-polarised, 5 steps): 10 s on 4 vCPUs (AMD EPYC).", "Our DFT code, r²SCAN relaxation, 4 runs (spin-polarised): from 9 s to 28 s (both of those: 8 atoms, 405 k-points, 5 steps) on 16 vCPUs, summing to 64 s.", "Our DFT code, r²SCAN single point with band energies (4 atoms, 3,888 k-points, bands at 1,056 k-points, spin-polarised): 29 s on 16 vCPUs (AMD EPYC).", "Our DFT code, r²SCAN single point with density of states (4 atoms, 2,880 k-points, spin-polarised): 35 s on 16 vCPUs (Intel Xeon).", "Our DFT code, r²SCAN+SOC single point with density of states (4 atoms, 2,880 k-points): 91 s on 16 vCPUs (Intel Xeon).", "Together these used 1.8 vCPU-hours."]}}